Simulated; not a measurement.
{"formula": "TmPS", "space_group": "Pnma", "property": "band gap under pressure", "method": {"name": "r²SCAN, from cells of slightly less and more volume with the shape and atoms relaxed, at 0 K", "program": "our DFT code", "known_error": "In our tests of r²SCAN on nine mostly stiff crystals without moments, the gap's dE/d ln V was on average 1.0 eV from the measured one and its dE/dP 7 meV per GPa, though a soft crystal's error per GPa can be many times that; none of those tests used our PAW files with 4f in the core."}, "notes": ["With 4f held in the core, the band edges are those of the other electrons, and the real crystal may have a 4f level between them.", "The remaining notes are on the crystal's structure and ground state.", "Tm is calculated as trivalent, with its 4f electrons held in the core, so their moment and levels are left out. Its PAW file is pslibrary's, regenerated with an added f projector that was set by agreement with VASP.", "Tm's empty 4f level may really lie below the conduction band, and narrow the gap."], "caution": "The crystal's structure or ground state is in some doubt; see the notes after the results.", "structure": {"cell": {"a": 5.278, "b": 5.251, "c": 16.497}, "sites": [["Tm", "4c", 0.0119, 0.25, 0.1462], ["Tm", "4c", 0.4856, 0.25, 0.8617], ["P", "8d", 0.2095, 0.5355, 0.9974], ["S", "4c", 0.0086, 0.25, 0.3154], ["S", "4c", 0.487, 0.25, 0.6889]], "relaxed_in": "r²SCAN", "starting_structure": "a calculated one from the Materials Project"}, "values": {"gap_slope_with_pressure_meV_per_GPa": -69.8, "gap_slope_with_log_volume_eV": 6.35, "least_direct_gap_slope_with_log_volume_eV": 6.28, "hydrostatic_bulk_modulus_GPa": 90.9}, "ground_state": {"method": "r²SCAN", "program": "our DFT code", "energy_above_hull_meV_per_atom": 0, "band_gap_eV": 0.22, "magnetic_order_without_4f_moments": "none"}, "notes_on_the_results": {"notes": ["With 1% less and more volume (steps of 0.01 in ln V), and the shape and atoms relaxed, the pressure changes by +0.93 and −0.89 GPa, which is a bulk modulus of 90.9 GPa. Each 1% of volume changes a by 0.35%, b by 0.32% and c by 0.33%.", "The r²SCAN gap changes by −67 meV when squeezed and by +60 meV when stretched, so dE/d ln V is 6.35 eV and dE/dP is −69.8 meV per GPa.", "The least direct gap changes by −66 meV when squeezed and by +59 meV when stretched, so its dE/d ln V is 6.28 eV and its dE/dP is −69.1 meV per GPa.", "The remaining notes are on the crystal's structure and ground state.", "In r²SCAN, a gap as narrow as this crystal's is often half the real one, or less."]}, "run_times": {"this_property": ["Our DFT code, r²SCAN relaxation in a fixed cell, 6 runs (24 atoms, 100 k-points): from 17 s (2 steps) to 34 s (4 steps) on 16 vCPUs (AMD EPYC), summing to 2.6 min.", "Our DFT code, r²SCAN single point with band energies, 3 runs (24 atoms, 50 k-points, bands at 91 k-points): 22 to 23 s each on 16 vCPUs (AMD EPYC), summing to 68 s.", "Together these used 59 vCPU-minutes."]}}